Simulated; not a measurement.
{"formula": "Sc2O3", "space_group": "Ia-3", "property": "point defect", "of": {"defect": "interstitial Ru"}, "method": {"name": "DD-RSH-CAM supercell at one k-point, with the atoms relaxed from where r²SCAN left them after a search in PBEsol, and corrected for its size, with r²SCAN's changes of energy in a larger supercell of 160 atoms", "program": "VASP 6.6.1, with our DFT code for the band gap and the permittivities, and pydefect 0.10.1 for the correction", "known_error": "Only four levels of V to Ni in semiconductors were checked, which were 0.5 eV from measured ones on average and up to 1.2; those tests had no larger supercell, no relaxation in the hybrid and no 4d or 5d guest. This method failed a later check on impurities of many sorts, though it would have passed without the cases in Ge. It missed 6 of 24 measured levels, and we allowed at most a fifth. With each missed one put at a band edge, it was off by 19% of the gap on average, and a guess of mid-gap by 28%. That leaves out 82 more, which it hadn't settled or hadn't been run for. Of the 17 in hosts other than Ge it missed 3, and was off by 14%, against that guess's 25%."}, "notes": ["No charge more positive than +4 was calculated, though it may reach one, so a level may be missing. Each charge's spin was chosen at a k-point that splits degenerate levels, and in PBEsol unless another came close there, so a higher one may be the true one. Only its likeliest places were calculated, so a lower one may have been missed. Only the nearest neighbours are listed, so longer bonds may be left out.", "The remaining notes are on the crystal's structure and ground state.", "The gap in r²SCAN is typically 20 to 30% too narrow, by our tests."], "caution": "Some of these results are doubtful; see the notes after them.", "structure": {"cell": {"a": 9.836}, "sites": [["Sc", "8a", 0, 0, 0], ["Sc", "24d", 0.2859, 0, 0.25], ["O", "48e", 0.0955, 0.1415, 0.6312]], "relaxed_in": "r²SCAN", "starting_structure": "a measured one from the Crystallography Open Database"}, "values": {"host_band_gap_eV": 7.29, "stable_charges": [4, 3, 2, 1, 0], "further_charges_may_be_stable": true, "transition_levels": [{"charges": "+4/+3", "above_valence_band_eV": 1.07, "below_conduction_band_eV": 6.21}, {"charges": "+3/+2", "above_valence_band_eV": 2.19, "below_conduction_band_eV": 5.1}, {"charges": "+2/+1", "above_valence_band_eV": 4.84, "below_conduction_band_eV": 2.45}, {"charges": "+1/0", "above_valence_band_eV": 5.74, "below_conduction_band_eV": 1.55}], "capture_of_a_carrier": {"charge_before": 1, "captures": "hole", "zero_phonon_line_eV": 4.84, "relaxation_energy_eV": 1.49, "mean_phonon_energy_meV": 68, "huang_rhys_factor": 21.9, "classical_barrier_to_nonradiative_capture_eV": 1.89, "emission_peak_if_radiative_eV": 3.35, "emission_width_at_300_K_eV": 0.8}}, "ground_state": {"method": "r²SCAN", "program": "our DFT code", "energy_above_hull_meV_per_atom": 0, "magnetic_order": "none"}, "notes_on_the_results": {"notes": ["Charges from +4 to 0 were calculated, in a supercell of 80 atoms whose images lie 9.8 Å apart. There, at one mean-value k-point, away from Γ, VASP relaxed 17 defect structures with PBEsol, and then, with r²SCAN, the best at each charge that the defect held. A relaxation stops, often at its first step in the second functional, once it is predicted to gain under 4 meV more in the first or 8 meV in the second, and that gain is counted. One that runs out of steps may have up to 50 meV left. The size correction (after Kumagai and Oba) uses a static permittivity of 15.6.", "VASP then relaxed the perfect cell and five of the defect's structures in DD-RSH-CAM, on the same lattice. The perfect cell's atoms moved by up to 0.02 Å, which gained 0.05 eV, and the defect's structures were given the same moves beforehand. The valence-band top is the perfect cell's highest level, moved by r²SCAN's step from its k-point to the true top. The gap of 7.29 eV is DD-RSH-CAM's by our DFT code on r²SCAN's structure, plus the 0.05 eV by which relaxing widened it at the cell's k-point. DD-RSH-CAM's share of exact exchange falls from 100% at short range to 24% at long range, which is the inverse of the crystal's electronic permittivity, and is half way between at 0.3 Å.", "With r²SCAN, VASP also relaxed the states that are stable or nearly so in a larger supercell, of 160 atoms whose images lie 13.9 Å apart, and corrected them likewise. That changed their energies by +0.15 eV at +4, +0.05 eV at +3, −0.01 eV at +2, −0.01 eV at +1 and −0.03 eV at 0. DD-RSH-CAM wasn't run in that cell, and its energies at those charges are given the same changes. A still larger cell might move a level by up to as much again, either way.", "As the Fermi level rises through the gap, the defect's charge goes from +4 to +3, then +2, then +1, then 0. (+4/+3) lies 1.07 eV above the valence-band top and 6.21 eV below the conduction-band bottom. (+3/+2) lies 2.19 eV above the valence-band top and 5.10 eV below the conduction-band bottom. (+2/+1) lies 4.84 eV above the valence-band top and 2.45 eV below the conduction-band bottom. (+1/0) lies 5.74 eV above the valence-band top and 1.55 eV below the conduction-band bottom. No negative state was found to be stable in the gap.", "Counting from the valence-band top, the study from r²SCAN's energies, in HSE06's gap of 5.7 eV, has (+4/+3) at 0.57 eV; (+3/+2) at 1.47 eV; (+2/+1) at 3.91 eV; (+1/0) at 4.40 eV. That puts (+4/+3) 5.13 eV, (+3/+2) 4.22 eV, (+2/+1) 1.79 eV and (+1/0) 1.30 eV below HSE06's conduction-band bottom.", "At a charge of +2, it has 6 O at 2.09 Å. At a charge of +1, with one unpaired electron and 76% of the atoms' spin on one Ru, it has 6 O at 2.13 to 2.32 Å. At a charge of +3, with one unpaired electron and 89% of the atoms' spin on one Ru, it has 6 O at 2.04 Å. At a charge of 0, it has 5 O at 2.12 to 2.54 Å and 4 Sc at 2.56 Å. At a charge of +4, with two unpaired electrons and 78% of the atoms' spin on one Ru, it has 6 O at 1.94 to 2.01 Å.", "The defect's own relaxation in DD-RSH-CAM gained 0.09 eV at +4, 0.04 eV at +3, 0.02 eV at +2, 0.01 eV at +1 and 0.03 eV at 0.", "At a charge of +1 the defect can capture a hole from the valence-band top, which frees 4.84 eV. The atoms then move, by 1.9 amu^½ Å in mass-weighted distance, and give 1.49 eV to phonons, so the emission peaks at 3.35 eV. Of that relaxation, 0.35 eV is the correction for the cell's size, mostly for the ions' polarisation beyond it. The motion and its forces are only those within the cell. By the forces that set off that motion, the phonons' mean energy is 68 meV, and so the Huang–Rhys factor is 22. That makes the band 0.75 eV wide at half its height in the cold, and 0.80 eV at 300 K. The two states' parabolas cross 1.9 eV up, which is the classical barrier to capture without light. Any error in DD-RSH-CAM's gap passes into these energies. Stiff modes rule the phonons' mean energy, so the Huang–Rhys factor is a lower bound. This isn't the light of a transition within Ru's own d or f shells, which wasn't calculated. This hybrid's light wasn't checked against measurement.", "Where Ru has a partly filled d or f shell, its levels are less sure, since its starting structures and spins come from semilocal functionals, and a hybrid too can misplace such a shell. No run was made at a negative charge, since the search stops where PBEsol shows no level of the defect's own for more electrons, so such a state isn't ruled out.", "In the study in r²SCAN, the last hole at a charge of +4 is bound hardly more deeply, if at all, than one that traps itself in the perfect crystal, which gains 0.44 eV with its self-interaction avoided. So it may belong or pass to the host, and that charge may not be stable. In our tests on nine oxides of Zn, Cd or main-group metals, DD-RSH-CAM's gap was always wider than the measured one, by 0.7 eV on average. So this gap may be too wide, and levels may lie nearer one edge or both than is given.", "The functionals r²SCAN, HSE06 and DD-RSH-CAM agree that this defect can turn positive (a donor level), and that it is stable at a charge of +4, +3, +2, +1 and 0. A level counts here however deep it is, and needn't dope the crystal. Further charges may be stable in each. Of the levels that can be compared, (+4/+3) differs most: r²SCAN, HSE06 and DD-RSH-CAM put it 10%, 8% and 15% of the way up their gaps, and differ by 7% of the gap. These results aren't independent: each hybrid starts from r²SCAN's structures and spins and tries no other charge, and r²SCAN takes HSE06's band edges.", "Across a series of dopants between the atoms in this crystal, r²SCAN, HSE06 and DD-RSH-CAM mostly agree on the trend of the levels that all three give as values. Among 12 dopants, 86 pairs of those levels have the same charges and lie at least 5% of the gap apart in some functional, and all three put 81 of these pairs in the same order. That leaves out any level that one of them doesn't settle, on which they may agree less. On whether a dopant can turn positive, negative, both or neither anywhere in the gap, they agree for 13 of the 13 whose stable charges all three give.", "The remaining notes are on the crystal's structure and ground state.", "Only estimates put some other structures of this formula higher, so one may still be lower. They rest partly on a stored DFT result in ABINIT's r²SCAN, shifted by a fit to the scale of our DFT code's r²SCAN, and partly on a structure that a learned potential relaxed, and DFT didn't."]}, "run_times": {"this_property": ["Our DFT code, r²SCAN DFPT permittivity and Born charges with their ground state (40 atoms, 3×3×3 k-mesh, further k-points of its own for the field's response): 35 s on 16 vCPUs (AMD EPYC).", "Our DFT code, RPA@r²SCAN dielectric matrix at one q-point with its ground state (40 atoms, 1 k-point, 1,985 empty bands, 150 eV screening cutoff): 77 s on 16 vCPUs (Intel Xeon).", "Our DFT code, DD-RSH-CAM single point (40 atoms, 3×3×3 k-mesh): 1.9 min on 16 vCPUs (AMD EPYC).", "Our DFT code, DD-RSH-CAM's screened stand-in single point with band energies (40 atoms, 3×3×3 k-mesh, bands at 3 k-points): 4.7 min on 16 vCPUs (Intel Xeon).", "Our DFT code, r²SCAN single point (40 atoms, 3×3×3 k-mesh): 9 s on 4 vCPUs (AMD EPYC).", "Our DFT code, HSE06 single point with band energies (40 atoms, 3×3×3 k-mesh, bands at 3 k-points): 2.1 min on 16 vCPUs (AMD EPYC).", "Our DFT code, r²SCAN single point with band energies (40 atoms, 4×4×4 k-mesh, bands at 4 k-points): 6 s on 16 vCPUs (AMD EPYC).", "Our DFT code, r²SCAN DFPT Γ-point phonons, permittivity and Born charges with their ground state (40 atoms, 3×3×3 k-mesh, further k-points of its own for the field's response): 77 s on 16 vCPUs (AMD EPYC).", "pydefect, finite-size charge corrections, 28 runs: 2 to 4 s each on 4 vCPUs, summing to 67 s.", "Its runs, timed or not, include those on the perfect crystal, and the semilocal search for the defect's structures."]}}